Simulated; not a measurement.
{"formula": "TlGaTe2", "space_group": "I4/mcm", "property": "the elastic constants, and the bulk, shear and Young's moduli, in a hybrid", "method": {"name": "small strains in a hybrid, starting from the crystal as relaxed in PBE0", "program": "dft", "run_in": "PBE0", "as_run": ["The DFT code strained the relaxed crystal in PBE0. Its stresses are corrected for a coarse k-mesh by runs of r²SCAN."], "in_general": "The crystal is strained slightly along each independent direction, in the hybrid that relaxed it and its own magnetic order. Each cell's atoms are relaxed on a coarse k-mesh, and r²SCAN's change of stress on a fine one corrects for that, except in a magnetic or correlated insulator, or where a strain nearly closes r²SCAN's gap. The moduli are Hill's means at 0 K. The DFT code relaxes the crystal and each strained cell's atoms, and gives the stresses. Our own scripts combine them and fit the constants."}, "notes": ["The DFT code strained the relaxed crystal in PBE0. Its stresses are corrected for a coarse k-mesh by runs of r²SCAN."], "values": {"bulk_modulus_in_GPa": 23, "shear_modulus_in_GPa": 14, "Young's_modulus_in_GPa": 34}, "structure": {"cell": {"a": 8.582, "c": 6.888}, "sites": [["Tl", "4a", 0, 0, 0.25], ["Ga", "4b", 0, 0.5, 0.25], ["Te", "8h", 0.1659, 0.6659, 0]], "relaxed_in": "PBE0", "starting_structure": "a measured one from the Crystallography Open Database"}, "notes_on_the_results": {"notes": ["Elastic constants in GPa (atoms relaxed under strains of about 1%, x along a and y in the plane of a and b): C₁₁ = 35.2, C₁₂ = 15.5, C₁₃ = 11.8, C₃₃ = 66.2, C₄₄ = 13.5, C₆₆ = 11.4.", "A polycrystal, by Hill's mean: bulk modulus 23.3 GPa, shear modulus 13.6 GPa, Young's modulus 34.2 GPa, Poisson's ratio 0.26.", "Held at the hybrid's lattice and not its own, and with its atoms relaxed, r²SCAN gives a bulk modulus of 25.6 GPa and a shear modulus of 14.5 GPa."]}, "run_times": {"this_calculation": ["r²SCAN relaxation in a fixed cell for the elastic constants, 5 runs (8 atoms, 192 k-points): from 8 s (3 steps) to 27 s (4 steps) on 16 vCPUs, summing to 68 s.", "PBE0 relaxation in a fixed cell for the elastic constants, 4 runs (8 atoms, 45 k-points): from 20 s (2 steps) to 51 s (3 steps) on 16 vCPUs (AMD EPYC), summing to 1.9 min.", "r²SCAN single point for the elastic constants, 8 runs (8 atoms): from 5 s (45 k-points) to 12 s (192 k-points) on 4 vCPUs (AMD EPYC), summing to 65 s.", "Together these used 53 vCPU-minutes."]}}